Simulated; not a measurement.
{"formula": "EuSn2I6", "space_group": "R-3m", "property": "band gap", "method": {"name": "HSE06, without phonons or spin–orbit coupling", "program": "our DFT code", "known_error": "In our tests on three rock-salt chalcogenides of divalent europium, HSE06's gap was 1 to 1.5 eV narrower than the measured one, and we have no test on its other compounds."}, "notes": ["With divalent europium this gap depends on the code: VASP's is usually about 0.3 eV narrower than our DFT code's.", "Spin–orbit coupling, which is left out, may narrow this gap.", "In our tests on 207 iodides, it took 0.2 eV off the gap in the median, and up to 0.5.", "HSE06 with spin–orbit coupling isn't set up here for magnets.", "The remaining notes are on the crystal's structure and ground state.", "r²SCAN can make the volume of a compound of divalent Eu 5% too small.", "r²SCAN puts europium's filled 4f states too high, so the real gap may be much wider than r²SCAN's.", "The ground state's two gaps alone don't show whether spin–orbit coupling has inverted the bands.", "r²SCAN+rVV10 can choose the wrong magnetic order, or give one to a crystal that really has none."], "caution": "The crystal's structure or ground state is in some doubt; see the notes after the results.", "structure": {"cell": {"a": 4.53, "c": 63.237}, "sites": [["Eu", "3a", 0, 0, 0], ["Sn", "6c", 0, 0, 0.445], ["I", "6c", 0, 0, 0.0827], ["I", "6c", 0, 0, 0.1927], ["I", "6c", 0, 0, 0.3037]], "relaxed_in": "r²SCAN+rVV10", "starting_structure": "a calculated one, made by putting other elements into a structure from the Materials Project or the Crystallography Open Database and relaxing it with the learned potential PET-OMat"}, "values": {"band_gap_eV": 2.11, "gap_type": "direct", "valence_top_at": "Γ", "conduction_bottom_at": "Γ", "least_direct_gap_eV": 2.11, "band_gap_with_spin_orbit_eV": null}, "ground_state": {"method": "r²SCAN+rVV10", "program": "our DFT code", "energy_above_hull_meV_per_atom": 6, "band_gap_eV": 0.36, "band_gap_with_spin_orbit_eV": 0.12, "magnetic_order": "ferromagnetic", "kind_of_order_is_decided_in_this_method": false}, "notes_on_the_results": {"notes": ["Both edges belong to the majority spin.", "The remaining notes are on the crystal's structure and ground state.", "The magnetic order is undecided, since the lowest states are too close to rank with confidence."]}, "run_times": {"this_property": ["Our DFT code, HSE06 single point with band energies (9 atoms, 25 k-points, bands at 5 k-points, spin-polarised): 75 s on 16 vCPUs (AMD EPYC)."]}}